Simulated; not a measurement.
{"formula": "Be2Te7Cl6", "space_group": "Pnnm", "property": "band gap under pressure", "method": {"name": "r²SCAN+rVV10, from cells of slightly less and more volume with the shape and atoms relaxed, at 0 K", "program": "dft", "known_error": "In our tests of r²SCAN on nine mostly stiff crystals without moments, the gap's dE/d ln V was on average 1.0 eV from the measured one and its dE/dP 7 meV per GPa, though a soft crystal's error per GPa can be many times that."}, "notes": ["Its molecules, chains or layers are only weakly bound to one another, so the modulus, and any slope per GPa, is rough.", "The slopes leave out spin–orbit coupling, which can change them.", "The remaining notes are on the crystal's structure and ground state.", "The gap in r²SCAN+rVV10 is typically 20 to 30% too narrow, by our tests.", "With spin–orbit coupling a gap in r²SCAN+rVV10 is usually too narrow, so it needn't be nearer the real one than the gap without."], "caution": "Some of these results are doubtful; see the notes after them.", "structure": {"cell": {"a": 5.427, "b": 9.772, "c": 16.58}, "sites": [["Be", "4e", 0, 0, 0.0803], ["Te", "2c", 0, 0.5, 0], ["Te", "4f", 0, 0.5, 0.2408], ["Te", "8h", 0.1689, 0.1105, 0.3699], ["Cl", "4g", 0.2437, 0.9136, 0], ["Cl", "8h", 0.143, 0.1508, 0.1453]], "relaxed_in": "r²SCAN+rVV10", "starting_structure": "a measured one from the Crystallography Open Database"}, "values": {"gap_slope_with_pressure_meV_per_GPa": -13.1, "gap_slope_with_log_volume_eV": 0.28, "least_direct_gap_slope_with_log_volume_eV": -1.19, "hydrostatic_bulk_modulus_GPa": 21.4}, "ground_state": {"method": "r²SCAN+rVV10", "program": "dft", "energy_above_hull_meV_per_atom": 0, "band_gap_eV": 1.35, "band_gap_with_spin_orbit_eV": 1.19, "magnetic_order": "none"}, "notes_on_the_results": {"notes": ["With 2% less and more volume (steps of 0.02 in ln V), and the shape and atoms relaxed, the pressure changes by +0.45 and −0.40 GPa, which is a bulk modulus of 21.4 GPa. Each 1% of volume changes a by 0.21%, b by 0.52% and c by 0.27%.", "The r²SCAN+rVV10 gap changes by −6 meV when squeezed and by +5 meV when stretched, so dE/d ln V is 0.28 eV and dE/dP is −13.1 meV per GPa.", "The least direct gap changes by +24 meV when squeezed and by −24 meV when stretched, so its dE/d ln V is −1.19 eV and its dE/dP is 55.5 meV per GPa.", "A slope of under 1 eV in the volume is within the method's error, so even its sign is unsure.", "The remaining notes are on the crystal's structure and ground state.", "The ground state's band edges weren't searched for again with spin–orbit coupling, so its gap with that may be too wide."]}, "run_times": {"this_property": ["r²SCAN+rVV10 relaxation in a fixed cell, 6 runs (30 atoms, 48 k-points): from 13 s (1 step) to 72 s (3 steps) on 16 vCPUs, summing to 3.5 min.", "r²SCAN+rVV10 single point with band energies, 3 runs (30 atoms, 12 k-points, bands at 50 k-points): 21 to 33 s each on 16 vCPUs, summing to 79 s.", "Together these used 76 vCPU-minutes."]}}